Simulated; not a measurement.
{"formula": "Fe2As", "space_group": "P4/nmm", "property": "the elastic constants, and the bulk, shear and Young's moduli, in HSE06", "method": {"name": "small strains in HSE06, starting from the crystal as relaxed in HSE06", "program": "dft", "run_in": "HSE06", "as_run": ["There are no elastic constants in HSE06. A strained cell's energy doesn't fit a stress that is linear in the strain, as happens near an instability. That was in r²SCAN at HSE06's lattice, where the cells are first relaxed, so none was run in HSE06."], "in_general": "The crystal is relaxed in HSE06, with D3 dispersion if its ground state is in HSE06+D3 or has layers, chains or molecules, and strained slightly along each independent direction, in its magnetic order. Each cell's atoms are relaxed on a coarse k-mesh, and r²SCAN's change of stress on a fine one corrects for that, except in magnetic, correlated or nearly gapless insulators. The moduli are Hill's means at 0 K. The DFT code relaxes the crystal and each strained cell's atoms, and gives the stresses. Our own scripts combine them and fit the constants."}, "values": {"bulk_modulus_in_HSE06_in_GPa": null, "shear_modulus_in_HSE06_in_GPa": null, "Young's_modulus_in_HSE06_in_GPa": null}, "structure": {"origin_choice": 2, "cell": {"a": 3.699, "c": 6.449}, "sites": [["Fe", "2a", 0.75, 0.25, 0], ["Fe", "2c", 0.25, 0.25, 0.3417], ["As", "2c", 0.25, 0.25, 0.7257]], "relaxed_in": "HSE06", "starting_structure": "a measured one from the Crystallography Open Database"}, "notes_on_the_results": {"notes": ["There are no elastic constants in HSE06. A strained cell's energy doesn't fit a stress that is linear in the strain, as happens near an instability. That was in r²SCAN at HSE06's lattice, where the cells are first relaxed, so none was run in HSE06."]}, "run_times": {"this_calculation": ["r²SCAN relaxation in a fixed cell for the elastic constants, 5 runs (6 atoms, 3,564 k-points, spin-polarised): from 1.8 min (6 steps) to 19 min (7 steps) on 16 vCPUs, summing to 36 min."]}}